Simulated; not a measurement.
{"formula": "Ba2YInSe5", "space_group": "Cmc2_1", "property": "an insulator's quasiparticle gap, as photoemission measures it", "method": {"name": "a repeat of G₀W₀, starting from the crystal as relaxed in r²SCAN+rVV10", "program": "VASP 6.6.1", "settings": {"start": "r²SCAN"}, "as_run": ["G₀W₀ was repeated only on a coarser k-mesh and with the smaller bases, with no estimate of the repeat's own error. The corrections for finer meshes and for the largest basis are our DFT code's in both results, and are unchecked."], "by_quantity": ["band gap, least direct gap: G₀W₀ from r²SCAN"], "the_first_calculation_in_general": "One step of many-body perturbation theory corrects a starting functional's band edges for screened exchange and correlation. Excitons, phonons and spin–orbit coupling, which usually lower absorption edges, are left out. Started from r²SCAN it averaged 0.1 eV above 24 simple solids' measured gaps, and started from HSE06 0.3, scattering by 0.2. From r²SCAN, shallow filled d levels left gaps too narrow, by 1.4 eV in CuCl and 0.5 in ZnO, probably partly because our basis is incomplete. Our DFT code calculates the quasiparticle levels. Our own scripts extrapolate them in plane waves and k-points, interpolate the corrections onto the crystal's denser bands, and for heavy atoms may estimate spin–orbit coupling from its effect in r²SCAN."}, "notes": ["VASP repeated G₀W₀ from r²SCAN on the ground state's structure, with its own PAW files, on 3 k-points. VASP also repeated the runs that extrapolate the basis, up to a cutoff of 165 eV in the screening, on a coarse mesh. The corrections for finer meshes and higher cutoffs are our DFT code's."], "caution": "Some of these results are doubtful; see the notes after them.", "values": {"band_gap_by_G₀W₀_from_r²SCAN_in_eV": 2.56, "least_direct_gap_by_G₀W₀_from_r²SCAN_in_eV": 2.56, "excess_of_the_least_direct_gap_over_the_band_gap_by_G₀W₀_from_r²SCAN_in_eV": 0}, "structure": {"cell": {"a": 4.27, "b": 18.811, "c": 13.322}, "sites": [["Ba", "4a", 0, 0.1172, 0], ["Ba", "4a", 0, 0.1325, 0.3679], ["Y", "4a", 0, 0.2107, 0.6639], ["In", "4a", 0, 0.4482, 0.2449], ["Se", "4a", 0, 0.05, 0.6314], ["Se", "4a", 0, 0.291, 0.0238], ["Se", "4a", 0, 0.3129, 0.3127], ["Se", "4a", 0, 0.3568, 0.6813], ["Se", "4a", 0, 0.4948, 0.9163]], "relaxed_in": "r²SCAN+rVV10", "starting_structure": "a measured one from the Crystallography Open Database"}, "notes_on_the_results": {"notes": ["Band gap by G₀W₀: 2.56 eV with VASP's runs in place of those of our DFT code, against 2.52 from our DFT code alone.", "G₀W₀ was repeated only on a coarser k-mesh and with the smaller bases, with no estimate of the repeat's own error. The corrections for finer meshes and for the largest basis are our DFT code's in both results, and are unchecked."]}, "run_times": {"this_calculation": ["VASP, G₀W₀@r²SCAN quasiparticle energies with their ground state (18 atoms, 3 k-points, 1,392 bands, 100 eV screening cutoff): 53 min on 16 vCPUs (AMD EPYC).", "VASP, G₀W₀@r²SCAN quasiparticle energies with their ground state, 2 runs (18 atoms, 3 k-points): 23 min (1,500 bands, 105 eV screening cutoff) and 48 min (2,760 bands, 165 eV screening cutoff) on 60 vCPUs.", "Together these used 85 vCPU-hours."]}}